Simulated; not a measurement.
{"property": "adsorption energy", "adsorbate": "Hacac", "adsorbate_name": "acetylacetone (enol)", "adsorbate_formula": "C5H8O2", "surface": "bare Cu(111)", "series": ["Adsorption of the β-diketones on bare Cu(111), changing the end groups", "Adsorption of Hacac on the close-packed faces of bare metals, changing the metal", "Adsorption of Hacac on bare Cu, changing the face", "Adsorption of Hacac on the metals, nitrides and oxides that meet in selective deposition, changing the surface"], "definition": "The energy of the slab with one adsorbate, less those of the relaxed clean slab and the free adsorbate, so that a negative one means binding. It has no zero-point, thermal or spin–orbit term.", "method": "Plane-wave PAW DFT, with a dipole correction and Gaussian smearing of 0.2 eV, extrapolated to none. r²SCAN+rVV10 relaxed the slabs at a cutoff of 570 eV with a shifted 2×2 mesh, and their energies are single points with a shifted 4×4 mesh. rev-vdW-DF2 and vdW-DF2 each relaxed the lowest structure and its references again, with no search of its own (so a looser form may be lower in it) and with the slab scaled to its own lattice, at 510 eV (570 for vdW-DF2). The free adsorbate is in a box, at Γ with 0.01 eV of smearing, relaxed from a conformer that the learned potential OrbMol chose. The DFT code's cutoffs are the middle of a smooth edge, and its single points have its search for lower electronic states. The slab's runs have no spin.", "slab": "The slab was cut from the bulk crystal, with 4 atomic layers. The lowest 2 are held at the bulk's places. Its cell has 64 Cu, and one adsorbate on one side, which is 1.14 per nm².", "search": "The learned potential PET-MAD with D3 and another learned potential proposed poses from 240 starts and 48 further moves. DFT took a few steps in 10 trials, and went on to relax 4. The search was for the whole molecule, and didn't look for its reactions, whose products may lie much lower. Starts were put in contact, so a barrier may lie between the gas and a structure here.", "known_errors": "Against 16 measured energies of NH₃ and small organic molecules on Cu, Ag, Au and Pt, r²SCAN+rVV10 failed our check. It missed them by 0.22 eV on average (31% of their mean), always binding too strongly, and changes between like cases by 0.22 eV (42%). The other methods' errors in the energies were 11% in rev-vdW-DF2, 34% in vdW-DF2 and 55% in RPBE (4 cases). Against the RPA on its own structures, on Cu, Ru, Mo and TiN, r²SCAN+rVV10 bound molecules more strongly by 0.42 eV on average (44%, in 38 cases), and atoms and radicals by 0.45 eV (12%, in 17). rev-vdW-DF2 did so by 21% and 13%. In 70 random cases, two searches that were at least as thorough as this one differed by over 0.05 eV in five (by up to 1.2 eV, or about 50%), and in a sixth only one of them found a minimum with the molecule whole. So a lower structure is missed in a few per cent or more. In 25 cases, 1.3 to 2 times the area moved the energy by 0.02 eV on average (1%), and 0.19 at most. On ten metallic faces two more held layers moved CO's and O's energies by 0.06 eV on average (2%), and by 0.13 at most.", "adsorption_energy_eV": {"r²SCAN+rVV10": -0.81, "rev-vdW-DF2": -0.58, "vdW-DF2": -0.52}, "agreement": "The 3 functionals agree on the sign. They span 0.29 eV, or 36% of r²SCAN+rVV10's value.", "log10_of_the_desorption_rate_per_s": {"about": "Only an estimate, which takes the binding energy for the barrier. Its prefactor of 1e16 per second is assumed, and could be off by two or three powers of ten. Each 0.1 eV of error in the energy is about another, and r²SCAN+rVV10 mostly binds too strongly, so the true rate is probably higher, and may lie outside the range. A reaction may come first.", "150 °C": {"r²SCAN+rVV10": 6, "range_over_the_functionals": [6, 10]}, "300 °C": {"r²SCAN+rVV10": 9, "range_over_the_functionals": [9, 11]}}, "in_r²SCAN+rVV10": {"geometry": {"about": "A bond here is a distance within 0.4 Å of the sum of two covalent radii, or 0.3 Å with H.", "binding": "1 of its O is bonded to 1 Cu of the surface.", "bonds_to_the_surface": {"adsorbate O (which had bonds to 1 C) to surface Cu": {"ang": [2.27], "bond_index_ICOBI": [0.09]}}, "height_of_its_lowest_O_over_the_outermost_Cu_ang": 2.38, "its_most_changed_bonds_free_and_adsorbed_ang": {"O–H": [[1.036, 1.016]], "C–O": [[1.254, 1.271], [1.312, 1.321]]}, "largest_move_in_the_slab_but_for_H_ang": {"Cu": 0.11}, "shortest_distance_to_its_periodic_images_ang": 3.76}, "parts_of_the_energy_eV": {"straining_the_slab": 0.04, "straining_the_adsorbate": 0.04, "between_its_periodic_images_without_the_slab": -0.02, "joining_the_two_in_those_shapes": -0.87}, "rVV10's_term_within_the_whole_eV": -0.5, "bader_charges_e": {"net_on_the_adsorbate's_atoms": -0.07, "at_its_closest_bonds_before_and_after": {"adsorbate O (which had bonds to 1 C)": [-1.2, -1.22], "surface Cu": [-0.03, 0.13]}}, "dipole_of_the_free_adsorbate_debye": 3.12, "work_function_clean_and_covered_eV": [4.93, 3.71], "d_band_centre_of_the_clean_site_from_the_fermi_level_eV": {"Cu": -2.6}, "structure": {"about": "In Å, from the slab's nearest atom, with z along the outward normal.", "cell_ang": [[10.07, 0.0, 0.0], [-5.035, 8.721, 0.0], [0.0, 0.0, 27.0]], "adsorbate": ["C -2.21 0.23 3.10", "C -0.97 -0.57 2.85", "O 0.02 -0.03 2.27", "C -0.93 -1.94 3.24", "C 0.21 -2.68 3.08", "C 0.33 -4.12 3.42", "O 1.31 -2.14 2.60", "H -2.97 -0.04 2.35", "H -1.99 1.30 2.99", "H -2.63 0.01 4.08", "H -1.81 -2.40 3.67", "H 1.19 -4.29 4.07", "H -0.58 -4.50 3.88", "H 0.52 -4.68 2.49", "H 1.07 -1.18 2.38"], "nearest_atoms_of_the_slab": ["Cu 0.00 0.00 0.00", "Cu -2.54 -0.01 -0.15", "Cu 0.00 -4.38 -0.13", "Cu 1.27 -2.21 -0.11", "Cu 2.54 -0.01 -0.13", "Cu -5.04 -0.01 -0.11", "Cu 1.26 -6.55 -0.12", "Cu 2.52 -4.38 -0.12", "Cu -1.27 2.19 -0.12", "Cu -3.78 -2.19 -0.11", "Cu -1.28 -2.21 -0.12", "Cu 1.26 2.19 -0.12", "Cu -1.26 -6.55 -0.11", "Cu 3.79 -2.19 -0.11"]}}, "as_the_other_functionals_relaxed_it": {"rev-vdW-DF2": {"lattice_longer_by_percent": 1.3, "binding": "Its O is near enough to the surface's Cu for a long or partial bond.", "distance_from_its_O_to_Cu_ang": 2.52}, "vdW-DF2": {"lattice_longer_by_percent": 5.4, "binding": "No atom of it is within bonding distance of the surface, and it has no ordinary hydrogen bond.", "distance_from_its_O_to_Cu_ang": 3.08}}, "orbital_levels_from_the_vacuum_eV": {"about": "An empty level within 1.2 eV of the vacuum is left out.", "r²SCAN+rVV10": {"free_adsorbate": {"highest_filled": -6.14, "lowest_empty": -2.11}}}, "runs_below": "They are those on the slab with its adsorbate, and any that ran out of memory. The references' had like inputs, and are left out with their warnings. The first steps were stopped after six on purpose, which the DFT code can call a failure.", "run_times": ["relaxations with a learned potential, and not DFT (79 atoms): 42 s on one shared H100.", "search for poses with the learned potential PET-MAD-S 1.6.0 and D3 (79 atoms): 1,013 s on 16 vCPUs (AMD EPYC).", "r²SCAN+rVV10 first steps from several poses in the DFT code, 3 runs (79 atoms): 390 to 2,249 s each on 8 vCPUs (AMD EPYC, Intel Xeon).", "r²SCAN+rVV10 relaxation, 4 runs (79 atoms): 562 to 1,039 s each on 8 vCPUs (AMD EPYC, Intel Xeon).", "r²SCAN+rVV10 single point, 2 runs (79 atoms): 210 to 433 s each on 16 vCPUs (AMD EPYC).", "rev-vdW-DF2 relaxation (79 atoms): 705 s on 8 vCPUs (AMD EPYC).", "rev-vdW-DF2 single point (79 atoms): 75 s on 16 vCPUs (AMD EPYC).", "vdW-DF2 relaxation (79 atoms): 520 s on 8 vCPUs (AMD EPYC).", "vdW-DF2 single point (79 atoms): 103 s on 16 vCPUs (AMD EPYC)."]}